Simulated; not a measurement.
{"formula": "ScHf3Rh4", "space_group": "Pmmm", "property": "optical response and colour of a metal", "method": {"name": "r²SCAN", "program": "dft", "known_error": "In our tests on 21 metals, its reflectance near 633 nm missed the measured one by 4 percentage points in the median, but by 19 to 28 in copper, TiN and AuAl₂, and in an earlier test by 38 in VN."}, "notes": ["The spectrum is that of independent particles, without local fields or spin–orbit coupling. The free electrons' damping isn't calculated, but taken as 0.1 eV. The transitions between bands are smeared by 0.1 eV, and their lifetimes, which would smooth peaks and dips, are left out.", "A reflectance is a flat surface's at normal incidence, and the colour is that of its mirror reflection in daylight. They and ε are means over polarisations. The film is free-standing and has that mean ε, and the sunlight is AM1.5G. The sphere is far smaller than the wavelength, and a value for a range is a mean over photon energy. The dip is the lowest clear local minimum from 390 to 750 nm, and its place is only rough.", "The lowest plasmon is taken as the first energy at which ε₁ rises through zero with an ε₂ under 2, or under 5 if that zero is sharp. The strongest peak of energy loss can lie far higher. Over 8 eV ε₁ often grazes zero, so the plasmon can be many eV wide, and another zero could have counted. Its energy hasn't been tested against measurement."], "structure": {"cell": {"a": 3.138, "b": 4.669, "c": 9.351}, "sites": [["Sc", "1a", 0, 0, 0], ["Hf", "1c", 0, 0, 0.5], ["Hf", "2r", 0, 0.5, 0.2462], ["Rh", "1f", 0.5, 0.5, 0], ["Rh", "1h", 0.5, 0.5, 0.5], ["Rh", "2s", 0.5, 0, 0.2575]], "relaxed_in": "r²SCAN", "starting_structure": "a calculated one from the Alexandria database"}, "values": {"unscreened_plasma_energy_of_free_electrons_eV": 5.68, "least_unscreened_plasma_energy_over_polarisations_eV": 4.49, "polarisation_of_plasmon_and_onset": "along b", "lowest_plasmon_eV": 12.16, "interband_onset_eV": null, "reflectance_percent": {"450 nm": 31, "550 nm": 37, "633 nm": 55, "650 nm": 57}, "permittivity_at_633_nm": {"ε1": -4.4, "ε2": 10}, "dip_in_reflectance": {"wavelength_nm": 490, "reflectance_percent": 31}, "interband_ε2": {"0.5 eV": 47, "0.75 eV": 26, "1 eV": 16, "1.25 eV": 13, "1.5 eV": 13, "2 eV": 9.2, "3 eV": 8.4, "5 eV": 13}, "plasmonic_quality_−ε1/ε2_at_633_nm": 0.43, "colour_CIELAB": {"L*": 69, "a*": 13, "b*": 11, "C*": 17}, "sunlight_absorbed_by_an_opaque_piece_percent": 41, "daylight_through_a_10_nm_film_percent": 47, "width_of_hyperbolic_range_eV": 0.0, "absorption_of_a_small_sphere_in_water_um2_per_um3": {"400 to 700 nm": 20, "700 to 1350 nm": 6.7}, "mean_interband_ε2_from_800_to_2500_nm": 20}, "ground_state": {"method": "r²SCAN", "program": "dft", "energy_above_hull_meV_per_atom": 43, "magnetic_order": "none"}, "notes_on_the_results": {"notes": ["The free electrons' plasma energy is 5.68 eV (4.5 along a, 6.4 along b and 5.9 along c). The plasmon is given for light polarised along b, where the crystal conducts best. That polarisation's ε₁ first rises through zero at 2.27 eV, but with an ε₂ of 5.7 that is too damped to count as a plasmon. The lowest zero that is sharp, or has little loss, is the plasmon at 12.16 eV.", "Up to 8 eV, the mean ε₂ of the transitions between bands has a local peak of 19 at 4.4 eV. For light polarised along b, the ε₂ of the transitions between bands is already over 1 at 0.3 eV, the lowest energy that is looked at, so no onset is given. A clear window, in which it stays under 1 just above the plasmon, is looked for only where the plasmon lies under 5 eV.", "At 633 nm, depending on the polarisation, it reflects 53% along a, 56% along b and 56% along c, a contrast of 4 points by the unrounded values.", "Between 0.5 and 5 eV, a small sphere of it in water absorbs with its most prominent peak at 2.15 eV, where its cross-section for each volume is 29 μm² per μm³ and ε is −2.0 + 6.0i for the polarisation that absorbs most. By 5 eV that cross-section has risen further, to 42. The sphere's plasmon needs ε₁ near −3.5 and a small ε₂.", "From 4.38 eV to 4.57 eV, ε₁ is negative for one polarisation and positive for another. But to count as hyperbolic it has to be larger in size than ε₂ in both, and no such range is 0.05 eV wide. Within that stretch it comes nearest at 4.46 eV, where ε is −2.1 + 18i along a, 1.5 + 19i along b and 2.1 + 19i along c."]}, "run_times": {"this_property": ["r²SCAN single point with independent-particle optics (8 atoms, 420 k-points, 210-point k-mesh for the optics, 162 bands, k·p interpolation between the k-points): 2.8 min on 4 vCPUs (AMD EPYC)."]}}